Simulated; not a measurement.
{"formula": "V12CoAl3", "space_group": "Pmmm", "property": "magnetic ground state among collinear orders", "method": {"name": "r²SCAN", "program": "dft", "known_error": "On metals of V to Ni other than oxides and halides in our tests, it told rightly whether a magnet has a net moment or is an antiferromagnet in 82 of 96, made strong magnets' net moments 14% too large on average, and gave moments to 13 of 22 that have no magnetic order. Its competing phases and elements may have used any of our builds. Put on one zero, their energies agreed within 0.13 meV per atom in nine of ten, but about one magnetic run in fifty ended in another state."}, "notes": ["The moments are spins alone, and a site's is that within a sphere whose radius is about 0.4 of its atom's shortest bond.", "A label such as V1 counts that element's sites, in the structure's order.", "r²SCAN puts the magnetic metals Cr, Fe and Co too low in energy beside many of their compounds, so one that has been made can seem unstable, most of all where that element is among its competing phases.", "Plain r²SCAN's moments in the antiferromagnetic metals that we tested were about right where the measured ones are large, but 1 to 2 μB too high where those are about 2 μB or less. Plain r²SCAN also gives moments, small or large, to many metals that have no magnetic order."], "caution": "Some of these results are doubtful; see the notes after them.", "structure": {"cell": {"a": 4.72, "b": 4.719, "c": 9.535}, "sites": [["V", "2m", 0, 0.2559, 0], ["V", "2n", 0, 0.2386, 0.5], ["V", "2s", 0.5, 0, 0.1145], ["V", "2s", 0.5, 0, 0.3675], ["V", "4x", 0.257, 0.5, 0.2417], ["Co", "1f", 0.5, 0.5, 0], ["Al", "1h", 0.5, 0.5, 0.5], ["Al", "2q", 0, 0, 0.2489]], "relaxed_in": "r²SCAN", "starting_structure": "a calculated one from the Alexandria database"}, "values": {"magnetic_order": "antiferromagnetic", "kind_of_order_is_decided_in_this_method": false, "net_moment_μB_per_formula_unit": 0.0, "site_moments_μB": {"V1": [0.25, -0.25], "V2": [0.33, -0.33]}, "list_of_orders": [{"order": "the ground state's order (spins opposed in all of the V2–V2 pairs at 2.25 Å)", "energy_meV_per_magnetic_atom": -0.7}, {"order": "no moments", "energy_meV_per_magnetic_atom": 0}]}, "ground_state": {"method": "r²SCAN", "program": "dft", "energy_above_hull_meV_per_atom": 79}, "notes_on_the_results": {"notes": ["By their coarse meshes of k-points, the list's energies can be several meV off.", "The magnetic order is undecided, since the lowest states are too close to rank with confidence. The values are for one of them. Spins are opposed in all of the V2–V2 pairs at 2.25 Å and in all of the V1–V1 pairs at 2.30 Å. The spins form alternating (011) layers, 2.2 Å apart. DFT often gives a metal weak moments that the real one lacks, so this one's may not be real.", "This is the lowest state found from 13 collinear starts. The list's distances and energies, per magnetic atom, are from rougher runs with fewer k-points, on the structure relaxed from parallel spins. With the full k-points, and relaxed only where that promised a gain, this state lies 0.5 meV per magnetic atom below the state without moments. Relaxing this order promised next to no gain, so its structure is the one to which the parallel start relaxed. The atoms that count as magnetic here are 1/3 of the V."]}}